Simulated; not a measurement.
{"formula": "Sr3Au4Si2", "space_group": "C2/m", "property": "optical response and colour of a metal", "method": {"name": "r²SCAN", "program": "dft", "known_error": "In our tests on 21 metals, its reflectance near 633 nm missed the measured one by 4 percentage points in the median, but by 19 to 28 in copper, TiN and AuAl₂, and in an earlier test by 38 in VN."}, "notes": ["The spectrum is that of independent particles, without local fields or spin–orbit coupling. The free electrons' damping isn't calculated, but taken as 0.1 eV. The transitions between bands are smeared by 0.1 eV, and their lifetimes, which would smooth peaks and dips, are left out.", "A reflectance is a flat surface's at normal incidence, and the colour is that of its mirror reflection in daylight. They and ε are means over polarisations. The film is free-standing and has that mean ε, and the sunlight is AM1.5G. The sphere is far smaller than the wavelength, and a value for a range is a mean over photon energy.", "r²SCAN puts the filled d bands of Au too high, so any transitions from them begin too low, in a true metal by some tenths of an eV.", "The lowest plasmon is taken as the first energy at which ε₁ rises through zero with an ε₂ under 2, or under 5 if that zero is sharp. The strongest peak of energy loss can lie far higher. Over 8 eV ε₁ often grazes zero, so the plasmon can be many eV wide, and another zero could have counted. Its energy hasn't been tested against measurement."], "values": {"unscreened_plasma_energy_of_free_electrons_eV": 2.93, "least_unscreened_plasma_energy_over_polarisations_eV": 1.2, "polarisation_of_plasmon_and_onset": "in the direction in which the crystal conducts best", "lowest_plasmon_eV": 8.66, "interband_onset_eV": null, "reflectance_percent": {"450 nm": 54, "550 nm": 59, "633 nm": 55, "650 nm": 56}, "permittivity_at_633_nm": {"ε1": -4.0, "ε2": 13}, "interband_ε2": {"0.5 eV": 65, "0.75 eV": 58, "1 eV": 44, "1.25 eV": 23, "1.5 eV": 18, "2 eV": 14, "3 eV": 4.0, "5 eV": 5.8}, "plasmonic_quality_−ε1/ε2_at_633_nm": 0.31, "colour_CIELAB": {"L*": 80, "a*": -2, "b*": 4, "C*": 4}, "sunlight_absorbed_by_an_opaque_piece_percent": 40, "daylight_through_a_10_nm_film_percent": 37, "width_of_hyperbolic_range_eV": 0.0, "absorption_of_a_small_sphere_in_water_um2_per_um3": {"400 to 700 nm": 32, "700 to 1350 nm": 4.9}, "mean_interband_ε2_from_800_to_2500_nm": 40}, "structure": {"cell": {"a": 11.673, "b": 4.426, "c": 8.869, "beta": 101.07}, "sites": [["Sr", "2a", 0, 0, 0], ["Sr", "4i", 0.3327, 0, 0.3338], ["Au", "4i", 0.0592, 0, 0.3762], ["Au", "4i", 0.288, 0, 0.9249], ["Si", "4i", 0.3972, 0, 0.7146]], "relaxed_in": "r²SCAN", "starting_structure": "a calculated one from the Alexandria database"}, "ground_state": {"method": "r²SCAN", "program": "dft", "energy_above_hull_meV_per_atom": 17, "magnetic_order": "none"}, "notes_on_the_results": {"notes": ["The free electrons' plasma energy is 2.93 eV (4.3 along b, 2.4 at 18° from c and 1.2 at 29° from a). The plasmon is given for light polarised in the direction in which the crystal conducts best. That polarisation's ε₁ first rises through zero at 0.70 eV, but with an ε₂ of 45 that is too damped to count as a plasmon. The lowest zero that is sharp, or has little loss, is the plasmon at 8.66 eV.", "Up to 8 eV, the mean ε₂ of the transitions between bands has a local peak of 6.1 at 5.4 eV. For light polarised in the direction in which the crystal conducts best, the ε₂ of the transitions between bands is already over 1 at 0.3 eV, the lowest energy that is looked at, so no onset is given. A clear window, in which it stays under 1 just above the plasmon, is looked for only where the plasmon lies under 5 eV.", "At 633 nm, by axis, ε is −12 + 10i at 30° from c, −0.02 + 10i at 41° from a and 0.15 + 18i along b. Depending on the polarisation, the reflectance runs from 43 to 72%, a contrast of 29 points.", "Between 0.5 and 5 eV, a small sphere of it in water absorbs with its most prominent peak at 3.11 eV, where its cross-section for each volume is 76 μm² per μm³ and ε is −3.2 + 2.9i for the polarisation that absorbs most. The sphere's plasmon needs ε₁ near −3.5 and a small ε₂.", "From 2.17 eV to 4.77 eV, ε₁ is negative for one polarisation and positive for another, and that is the widest of several such stretches. But to count as hyperbolic it has to be larger in size than ε₂ in both, and no such range is 0.05 eV wide. Within that stretch it comes nearest at 3.27 eV, where ε is −1.8 + 2.8i at 33° from c and 2.0 + 3.2i at 44° from a."]}, "run_times": {"this_property": ["r²SCAN single point with independent-particle optics (9 atoms, 300 k-points, 136 bands, k·p interpolation between the k-points): 31 s on 16 vCPUs (AMD EPYC)."]}}